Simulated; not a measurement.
{"formula": "Sc7Zr2", "space_group": "P-31m", "property": "a calculation that gave no result", "of": {"calculation": "the spins' linear response", "settings": {"transition": "Néel", "functional": "r2SCAN"}}, "method": {"name": "the spins' linear response, for the crystal as relaxed in r²SCAN", "program": "dft"}, "caution": "The crystal's structure or ground state is in some doubt; see the notes after the results.", "structure": {"cell": {"a": 5.62, "c": 8.045}, "sites": [["Sc", "1a", 0, 0, 0], ["Sc", "6k", 0.334, 0, 0.3251], ["Zr", "2c", "1/3", "2/3", 0]], "relaxed_in": "r²SCAN", "starting_structure": "a calculated one from the Alexandria database"}, "ground_state": {"method": "r²SCAN", "program": "dft", "energy_above_hull_meV_per_atom": 70, "magnetic_order": "antiferromagnetic", "kind_of_order_is_decided_in_this_method": false}, "notes_on_the_results": {"notes": ["The calculation in r²SCAN gave no ordering temperature. The response couldn't be completed, as happens where a moment dies on the finer mesh or the state is unstable, so there are no values.", "The remaining notes are on the crystal's structure and ground state.", "Another structure of this formula, one built by analogy with a form of Zr₂Ni₇, in space group Cmcm, lies 54 meV per atom below the crystal.", "The magnetic order is undecided, since the lowest states are too close to rank with confidence. DFT often gives a metal weak moments that the real one lacks, so this one's may not be real."]}, "run_times": {"this_calculation": ["r²SCAN single point (9 atoms, 81 k-points, spin-polarised, light settings): 55 s on 4 vCPUs (Intel Xeon).", "r²SCAN single point with exchange couplings, stopped by an error (9 atoms, 375 k-points, spin-polarised): 8.9 min on 16 vCPUs (Intel Xeon).", "Together these used 2.4 vCPU-hours."]}}